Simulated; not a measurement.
{"formula": "RbKNiH6", "space_group": "P3m1", "property": "spin–orbit splittings at the band edges", "method": {"name": "r²SCAN with spin–orbit coupling", "program": "dft", "known_error": "In our tests on 11 semiconductors with no atom heavier than tellurium, r²SCAN's split-off energies were typically 5% under the measured ones (in Carrier and Wei, arXiv:cond-mat/0403409), while its gaps are usually too narrow, and its spin splittings have had only one test against measurement (Sakano et al., arXiv:1205.3005)."}, "notes": ["The bands, and so the gap, were made self-consistent with spin–orbit coupling, with no atom moved.", "Coordinates of k are in the reciprocal axes of the conventional cell.", "The remaining notes are on the crystal's structure and ground state.", "The gap in r²SCAN+rVV10 is typically 20 to 30% too narrow, by our tests."], "caution": "The crystal's structure or ground state is in some doubt; see the notes after the results.", "values": {"r²SCAN_gap_without_the_coupling_eV": 3.62, "r²SCAN_gap_with_the_coupling_eV": 3.61, "valence_top_at": "K", "conduction_bottom_at": "near k = (0.5, 0, 0.01)", "valence_spin_splitting_meV": 3, "conduction_spin_splitting_meV": 1, "conduction_spin_splitting_coefficient_α_eV_Å": "under 0.05"}, "structure": {"cell": {"a": 5.408, "c": 4.835}, "sites": [["Rb", "1a", 0, 0, 0], ["K", "1b", "1/3", "2/3", 0.4311], ["Ni", "1c", "2/3", "1/3", 0.6712], ["H", "3d", 0.5366, 0.4634, 0.8513], ["H", "3d", 0.7983, 0.2017, 0.4938]], "relaxed_in": "r²SCAN+rVV10", "starting_structure": "a calculated one from the Alexandria database"}, "ground_state": {"method": "r²SCAN+rVV10", "program": "dft", "energy_above_hull_meV_per_atom": 46, "magnetic_order": "none"}, "notes_on_the_results": {"notes": ["Without the coupling, neither edge is a threefold level that lies clear of the other bands, so no split-off energy is given.", "Spins at the valence edge: the band's two branches lie 3.2 meV apart. The edge is a valley away from the k-points at which time reversal makes them meet, so it has no linear coefficient.", "Spins at the conduction edge: the band's two branches lie within 1 meV of each other. Near M they have no splitting that is linear in k, or one with a coefficient under 0.05 eV Å. The fit gives about 0.022, which is too small to be resolved here.", "The remaining notes are on the crystal's structure and ground state.", "The crystal's strongest bonds, judged by their lengths, formed layers before its relaxation, and now form a three-dimensional network."]}, "run_times": {"this_property": ["r²SCAN single point, 2 runs (9 atoms): 8 s (5×5×5 k-mesh) and 17 s (384 k-points) on 4 vCPUs (Intel Xeon).", "r²SCAN single point with band energies, 2 runs (9 atoms, 5×5×5 k-mesh): 16 s (bands at 75 k-points) and 16 s (bands at 39 k-points) on 4 vCPUs (Intel Xeon).", "r²SCAN+SOC single point with band energies (9 atoms, 5×5×5 k-mesh, with a search for the band edges over many further k-points): 10 s on 16 vCPUs (Intel Xeon).", "Together these used 6.5 vCPU-minutes."]}}